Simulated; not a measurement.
{"formula": "MgIn3Bi", "space_group": "P-1", "property": "Bader charges", "method": {"name": "r²SCAN+rVV10, with Bader's analysis of the density", "program": "our DFT code", "known_error": "In our tests on over 100 crystals, our DFT code's and VASP's mean charges of an element differed by 0.01 e in the median, and by about 0.3 e at most, in perchlorates, where our DFT code's match a calculation with all the electrons."}, "notes": ["Sites are numbered by element in the order of the structure's list, and are given only where an element's atoms differ by 0.05 e or more.", "A Bader charge is not an oxidation state: in a salt it's usually smaller, and in an alloy it also counts how the atoms share the space.", "Our own script averages the atoms' charges, and gives any maximum of the density on a bond between two like atoms of a non-metal or metalloid to those atoms.", "Electrons between the atoms, as in an electride, count as an atom's unless the density has a maximum there.", "The values leave out spin–orbit coupling."], "structure": {"cell": {"a": 4.338, "b": 5.665, "c": 11.491, "alpha": 88.22, "beta": 89.49, "gamma": 68.37}, "sites": [["Mg", "2i", 0.0569, 0.3856, 0.3666], ["In", "2i", 0.1551, 0.1909, 0.0444], ["In", "2i", 0.232, 0.0267, 0.7326], ["In", "2i", 0.3501, 0.7999, 0.4526], ["Bi", "2i", 0.477, 0.5464, 0.1803]], "relaxed_in": "r²SCAN+rVV10", "starting_structure": "a calculated one from the Alexandria database"}, "values": {"mean_charges_e": {"Mg": 1.42, "In": -0.25, "Bi": -0.67}, "charges_of_unlike_sites_e": {"In1": 0.13, "In2": -0.18, "In3": -0.71}, "mean_basin_volumes_Å3": {"Mg": 8.5, "In": 28.9, "Bi": 35.9}}, "ground_state": {"method": "r²SCAN+rVV10", "program": "our DFT code", "energy_above_hull_meV_per_atom": 90, "magnetic_order": "none"}, "run_times": {"this_property": ["Our DFT code, r²SCAN+rVV10 single point with Bader charges (10 atoms, 352 k-points): 29 s on 16 vCPUs (Intel Xeon)."]}}